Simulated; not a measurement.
{"formula": "Ta2NbMoS8", "space_group": "Pmm2", "property": "Bader charges", "method": {"name": "r²SCAN+rVV10, with Bader's analysis of the density", "program": "our DFT code", "known_error": "In our tests on over 100 crystals, our DFT code's and VASP's mean charges of an element differed by 0.01 e in the median, and by about 0.3 e at most, in perchlorates, where our DFT code's match a calculation with all the electrons."}, "notes": ["Sites are numbered by element in the order of the structure's list, and are given only where an element's atoms differ by 0.05 e or more.", "A Bader charge is not an oxidation state: in a salt it's usually smaller, and in an alloy it also counts how the atoms share the space.", "Our own script averages the atoms' charges, and gives any maximum of the density on a bond between two like atoms of a non-metal or metalloid to those atoms.", "Electrons between the atoms, as in an electride, count as an atom's unless the density has a maximum there.", "The values leave out spin–orbit coupling.", "The remaining notes are on the crystal's structure and ground state.", "r²SCAN+rVV10 can give a metal moments that are too large, or that the real one lacks, and can choose the wrong order."], "structure": {"cell": {"a": 3.296, "b": 12.331, "c": 5.713}, "sites": [["Ta", "1a", 0, 0, 0], ["Ta", "1b", 0, 0.5, 0.3325], ["Nb", "1c", 0.5, 0, 0.4964], ["Mo", "1d", 0.5, 0.5, 0.8268], ["S", "2g", 0, 0.128, 0.3282], ["S", "2g", 0, 0.3769, 0.9917], ["S", "2h", 0.5, 0.1266, 0.8318], ["S", "2h", 0.5, 0.3748, 0.4986]], "relaxed_in": "r²SCAN+rVV10", "starting_structure": "a calculated one, made by putting other elements into a structure from the Materials Project or the Crystallography Open Database and relaxing it with the learned potential PET-OMat"}, "values": {"mean_charges_e": {"Ta": 1.89, "Nb": 1.7, "Mo": 1.31, "S": -0.85}, "charges_of_unlike_sites_e": {"S1": -0.88, "S2": -0.76, "S3": -0.9, "S4": -0.85}, "mean_basin_volumes_Å3": {"Ta": 12.3, "Nb": 12.4, "Mo": 13.1, "S": 22.8}}, "ground_state": {"method": "r²SCAN+rVV10", "program": "our DFT code", "energy_above_hull_meV_per_atom": 9, "magnetic_order": "antiferromagnetic"}, "run_times": {"this_property": ["Our DFT code, r²SCAN+rVV10 single point with Bader charges (24 atoms, 198 k-points, spin-polarised): 3.0 min on 16 vCPUs (AMD EPYC)."]}}